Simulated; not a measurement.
{"formula": "C7H10O5", "space_group": "P1", "property": "refractive index and optical absorption", "method": {"name": "r²SCAN+rVV10 by independent particles, moved to HSE06's gap, without excitons, local fields, phonons or spin–orbit coupling", "program": "dft", "known_error": "In our tests on three crystals of molecules or rare-gas atoms the refractive index was 6 to 9% too high, partly because their relaxed cells are denser than the measured ones."}, "notes": ["The onsets rest on HSE06's gap, which is too narrow in such crystals, and leave out excitons, which lower a real edge and so take back much of that error, or reverse it. In our two tests, that gap lay 0.3 and 0.4 eV above the measured edge of absorption.", "Coordinates of k are in the reciprocal axes of the conventional cell.", "The remaining notes are on the crystal's structure and ground state.", "In a crystal of molecules, the gap in r²SCAN+rVV10 was typically 35 to 45% narrower than by G₀W₀ in our tests."], "values": {"refractive_index_at_long_wavelengths": 1.58, "electronic_permittivity": 2.49, "refractive_index_at_589_nm": 1.59, "refractive_index_at_589_nm_by_polarisation": {"at 17° from b": 1.55, "at 55° from c": 1.6, "at 33° from a": 1.62}, "birefringence_at_long_wavelengths": 0.07, "birefringence_at_589_nm": 0.074, "abbe_number": 73, "onset_of_direct_absorption_at_1_per_μm_eV": 6.64, "onset_above_band_gap_eV": 0.0, "onset_of_direct_absorption_at_10_per_μm_eV": 7.46, "direct_absorption_at_589_nm_per_μm": 0, "efficiency_of_an_ideal_solar_cell_0.5_μm_thick_by_direct_absorption_percent": 0.0}, "structure": {"cell": {"a": 5.027, "b": 5.33, "c": 7.27, "alpha": 95.55, "beta": 104.21, "gamma": 103.14}, "sites": [["C", "1a", 0, 0, 0], ["C", "1a", 0.0713, 0.1144, 0.4538], ["C", "1a", 0.1739, 0.887, 0.5253], ["C", "1a", 0.6679, 0.556, 0.8632], ["C", "1a", 0.83, 0.9802, 0.2674], ["C", "1a", 0.8884, 0.7138, 0.2175], ["C", "1a", 0.9296, 0.7074, 0.0173], ["H", "1a", 0.0397, 0.7821, 0.6057], ["H", "1a", 0.1064, 0.626, 1.0059], ["H", "1a", 0.2282, 0.0881, 0.0607], ["H", "1a", 0.2357, 0.4388, 0.3688], ["H", "1a", 0.395, 0.9429, 0.6122], ["H", "1a", 0.5511, 0.4011, 0.5945], ["H", "1a", 0.6211, 0.9638, 0.2912], ["H", "1a", 0.7223, 0.5482, 0.2286], ["H", "1a", 0.9362, 0.0412, 0.8538], ["H", "1a", 0.9966, 0.2202, 0.5588], ["O", "1a", 0.1545, 0.7204, 0.3518], ["O", "1a", 0.3005, 0.2852, 0.4087], ["O", "1a", 0.4266, 0.5114, 0.8781], ["O", "1a", 0.7309, 0.4823, 0.7022], ["O", "1a", 0.8406, 0.1122, 0.1077]], "relaxed_in": "r²SCAN+rVV10", "starting_structure": "a measured one from the Crystallography Open Database"}, "ground_state": {"method": "r²SCAN+rVV10", "program": "dft", "energy_above_hull_meV_per_atom": 228, "magnetic_order": "none"}, "notes_on_the_results": {"notes": ["Every transition is moved up by 1.31 eV, which makes the least direct gap 6.63 eV, as in HSE06. That is also its band gap.", "The transition across r²SCAN+rVV10's least direct gap, at the zone-boundary point k = (0, 0, 0.5), is weak: its Kane energy 2|p|²/m is 0.13 eV, as a mean over polarisations. The first transition at that point whose mean Kane energy is 1 eV or more lies 1.75 eV higher.", "Some polarisation reaches 1 per μm at 6.63 eV, and at 7.27 eV all of them do, a spread of 0.64 eV. The first polarisation lies at 49° from b and the last at 39° from b, 73° apart. In between, the strongest absorption falls back to 0.01 per μm, at 7.05 eV.", "Up to 14 eV, the mean ε₂, smoothed by 0.1 eV, has peaks of 0.27 at 6.8 eV, 0.40 at 7.5 eV, 2.4 at 8.5 eV and 1.2 at 9.9 eV.", "The remaining notes are on the crystal's structure and ground state.", "Its volume ends 5% smaller than in the measured structure from which it began. The calculation leaves out thermal and zero-point expansion."]}, "run_times": {"this_property": ["HSE06 single point with band energies (22 atoms, 40 k-points, bands at 6 k-points): 23 s on 16 vCPUs (AMD EPYC).", "r²SCAN+rVV10 single point with independent-particle optics (22 atoms, 120 k-points, 60-point k-mesh for the optics, 83 bands, k·p interpolation between the k-points): 22 s on 16 vCPUs (AMD EPYC).", "r²SCAN+rVV10 single point with independent-particle optics (22 atoms, 120 k-points, 1 k-point for the optics, 35 empty bands): 14 s on 16 vCPUs (AMD EPYC).", "Together these used 16 vCPU-minutes."]}}